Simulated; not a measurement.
{"formula": "Ca3PtZn3", "space_group": "C2/m", "property": "electric field gradients and quadrupole couplings", "method": {"name": "r²SCAN", "program": "dft", "known_error": "These runs use's own PAW data, which differ from the ground state's."}, "notes": ["The gradients are for atoms at rest. Vzz is the tensor's principal value of largest size. A coupling is the size of eQVzz/h, for the isotope's tabulated quadrupole moment Q (Stone, IAEA, INDC(NDS)-0833, 2021). A site's number counts its element's sites in the structure's order.", "Spin–orbit coupling is left out, which can move the gradients at and beside Pt. In our tests it moved some heavy elements' by next to nothing, and Bi's in Bi₂Se₃ by over half.", "We haven't compared a gradient at Pt with measurement, so the known error doesn't cover it."], "caution": "Some of these results are doubtful; see the notes after them.", "structure": {"cell": {"a": 10.746, "b": 4.239, "c": 15.117, "beta": 106.98}, "sites": [["Ca", "4i", 0.0258, 0, 0.3873], ["Ca", "4i", 0.1113, 0, 0.9217], ["Ca", "4i", 0.2518, 0, 0.2412], ["Pt", "4i", 0.2678, 0, 0.6177], ["Zn", "4i", 0.3398, 0, 0.4649], ["Zn", "4i", 0.4054, 0, 0.923], ["Zn", "4i", 0.4531, 0, 0.768]], "relaxed_in": "r²SCAN", "starting_structure": "a calculated one from the Alexandria database"}, "values": {"sites": {"Ca1": {"Vzz_1e21_V_per_m2": 2.15, "asymmetry": 0.81, "isotope": "43Ca", "quadrupole_coupling_size_MHz": 2.12, "highest_NQR_line_MHz": 0.423}, "Ca2": {"Vzz_1e21_V_per_m2": 0.81, "asymmetry": 0.81, "isotope": "43Ca", "quadrupole_coupling_size_MHz": 0.8, "highest_NQR_line_MHz": 0.159}, "Ca3": {"Vzz_1e21_V_per_m2": 1.74, "asymmetry": 0.27, "isotope": "43Ca", "quadrupole_coupling_size_MHz": 1.72, "highest_NQR_line_MHz": 0.366}, "Pt": {"Vzz_1e21_V_per_m2": -12.5, "asymmetry": 0.29, "Vzz_axis": "towards a neighbouring Zn"}, "Zn1": {"Vzz_1e21_V_per_m2": 2.89, "asymmetry": 0.86, "isotope": "67Zn", "quadrupole_coupling_size_MHz": 8.53, "highest_NQR_line_MHz": 2.31}, "Zn2": {"Vzz_1e21_V_per_m2": -5.8, "asymmetry": 0.55, "isotope": "67Zn", "quadrupole_coupling_size_MHz": 17.1, "highest_NQR_line_MHz": 4.88}, "Zn3": {"Vzz_1e21_V_per_m2": -7.49, "asymmetry": 0.56, "isotope": "67Zn", "quadrupole_coupling_size_MHz": 22.1, "highest_NQR_line_MHz": 6.28}}}, "ground_state": {"method": "r²SCAN", "program": "dft", "energy_above_hull_meV_per_atom": 34, "magnetic_order": "none"}, "notes_on_the_results": {"notes": ["By Löwdin's projections in the DFT code, Pt's d orbitals hold 9.31 electrons, and dxy + dx²−y² − (dxz + dyz)/2 − dz² is +0.02, with z along the axis of Vzz. These counts move charge from anions to cations, so they compare only between sites with like neighbours, and to about 0.03 electron. A positive imbalance makes Vzz more positive, but uneven p orbitals, which aren't counted, often outweigh it.", "The gradient at Pt is what is left of large parts that cancel.", "At Ca1, Ca2, Ca3, Zn1, Zn2 and Zn3, a coarser mesh of k-points may change the gradient by up to a quarter, or by 0.04 × 10²¹ V/m² where it is small.", "Where the asymmetry is near 1, Vzz's sign and axis say little."]}, "run_times": {"this_property": ["r²SCAN single point with electric field gradients (14 atoms, 720 k-points): 46 s on 16 vCPUs (Intel Xeon).", "r²SCAN single point with electric field gradients on a coarser k-mesh as a check (14 atoms, 288 k-points): 92 s on 4 vCPUs (Intel Xeon).", "r²SCAN single point (14 atoms, 288 k-points): 24 s on 16 vCPUs (AMD EPYC).", "Together these used 25 vCPU-minutes."]}}